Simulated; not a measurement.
{"formula": "Ag2BeSnS4", "space_group": "I-4", "property": "Seebeck coefficient against doping and temperature", "of": {"carriers": "electrons"}, "method": {"name": "Boltzmann equation at a constant relaxation time, on HSE06's bands with spin–orbit coupling, as our own script fitted them to its levels and r²SCAN's", "program": "The DFT code and BoltzTraP2 26.3.1"}, "notes": ["BoltzTraP2 interpolated the bands from 282 k-points that symmetry leaves distinct, and misses further points near the edges by about 2 meV.", "Each mass is that of one parabolic band with as many electrons and the same conductivity or Seebeck coefficient.", "The values without an axis are for grains of all orientations side by side.", "While one sign of carrier conducts, the coefficient depends on how the relaxation time changes with energy, and not on its length. The second set of values has scattering in proportion to the density of states, which in doped crystals missed measurements by more, nearly always falling short, and sometimes had the wrong sign.", "Doping only moves the Fermi level in the static crystal's bands, which is crude at 10²¹ per cm³. Phonon drag and polarons are left out, and whether the crystal can be so doped or so heated isn't calculated.", "The remaining notes are on the crystal's structure and ground state.", "r²SCAN puts Cu's and Ag's filled d levels too high, so such a compound's gap is typically 0.6 to 1.1 eV too narrow, and can close."], "caution": "Some of these results are doubtful; see the notes after them.", "values": {"net_doping_per_cm3": [1e+18, 1e+19, 1e+20, 1e+21], "seebeck_coefficient_microvolt_per_K": {"300 K": [-306, -131, -36, null], "600 K": [-398, -209, -72, null], "900 K": [-457, -264, -111, null]}, "seebeck_coefficient_with_scattering_by_density_of_states_microvolt_per_K": {"300 K": [-254, -90, -12, null], "600 K": [-341, -156, -26, null], "900 K": [-393, -201, -44, null]}, "seebeck_coefficient_by_axis_microvolt_per_K": {"a": {"300 K": [-306, -131, -36, null], "600 K": [-399, -210, -72, null], "900 K": [-458, -265, -112, null]}, "c": {"300 K": [-306, -131, -36, null], "600 K": [-398, -209, -72, null], "900 K": [-456, -264, -108, null]}}, "conductivity_over_relaxation_time_1e18_per_ohm_m_s": {"300 K": [0.12, 1.1, 8.6, null], "600 K": [0.11, 1.0, 8.2, null], "900 K": [0.096, 0.94, 7.6, null]}, "conductivity_over_relaxation_time_by_axis_1e18_per_ohm_m_s": {"a": {"300 K": [0.11, 1.1, 8.5, null], "600 K": [0.1, 1.0, 8.2, null], "900 K": [0.095, 0.93, 7.6, null]}, "c": {"300 K": [0.12, 1.1, 8.7, null], "600 K": [0.11, 1.1, 8.4, null], "900 K": [0.098, 0.95, 7.7, null]}}, "fermi_level_above_the_conduction_band_bottom_eV": {"300 K": [-0.02, 0.06, 0.29, null], "600 K": [-0.11, 0.03, 0.27, null], "900 K": [-0.22, -0.03, 0.25, null]}, "conductivity_mass_in_electron_masses": {"300 K": [0.24, 0.25, 0.33, null], "600 K": [0.27, 0.27, 0.34, null], "900 K": [0.29, 0.3, 0.37, null]}, "seebeck_mass_in_electron_masses": {"300 K": [0.23, 0.23, 0.26, null], "600 K": [0.24, 0.24, 0.27, null], "900 K": [0.25, 0.25, 0.29, null]}, "highest_power_factor_over_relaxation_time_1e10_W_per_m_K2_s": {"300 K": 1.9, "600 K": 5.3, "900 K": 12}, "doping_at_that_power_factor_per_cm3": {"300 K": 9e+18, "600 K": 3e+20, "900 K": 4e+20}, "seebeck_coefficient_at_that_power_factor_microvolt_per_K": {"300 K": -136, "600 K": -52, "900 K": -75}, "with_a_coefficient_of_at_least_100_microvolt_per_K": {"highest_power_factor_over_relaxation_time_1e10_W_per_m_K2_s": {"600 K": 5.1, "900 K": 9.4}, "doping_at_that_power_factor_per_cm3": {"600 K": 3e+19, "900 K": 7e+19}, "seebeck_coefficient_at_that_power_factor_microvolt_per_K": {"600 K": -139, "900 K": -126}}, "gap_of_these_bands_eV": 2.08}, "structure": {"cell": {"a": 5.734, "c": 10.32}, "sites": [["Ag", "2a", 0, 0, 0], ["Ag", "2c", 0, 0.5, 0.25], ["Be", "2b", 0, 0, 0.5], ["Sn", "2d", 0, 0.5, 0.75], ["S", "8g", 0.2079, 0.2273, 0.6133]], "relaxed_in": "r²SCAN", "starting_structure": "a calculated one from the Alexandria database"}, "ground_state": {"method": "r²SCAN", "program": "dft", "energy_above_hull_meV_per_atom": 2, "magnetic_order": "none"}, "notes_on_the_results": {"notes": ["The bands are r²SCAN's, corrected by a fit to HSE06's own levels at 52 k-points. Near the edges the fit misses a point that is left out of it by about 2 meV, on average.", "The bands have a gap of 2.08 eV, against a gap of 1.40 eV in r²SCAN with spin–orbit coupling.", "Within 0.3 eV of their bottom, the conduction bands have minima at Γ (one valley).", "A null Seebeck coefficient at one doping is where the Fermi level would lie over 0.5 eV beyond the gap, which wasn't calculated.", "The highest power factor is sought among the dopings of 10¹⁷ to 10²¹ per cm³ that give the coefficient the carriers' own sign, and leave the Fermi level within 0.5 eV of the gap. At 600 and 900 K it is still rising at one of those limits. At 600 and 900 K its coefficient is under 100 μV/K in size, so the carriers' own conduction of heat would leave a poor thermoelectric."], "on_the_method": {"known_error": "In our only tests with gaps over 1 eV in r²SCAN, on three oxides and TiCoSb, whose gaps reach 2.2 eV, it fell short of all 14 measured coefficients, typically by a third."}}, "run_times": {"this_property": ["r²SCAN+SOC single point with band energies, 3 runs (8 atoms, 4×4×4 k-mesh): from 14 s (bands at 39 k-points) to 34 s (bands at 155 k-points) on 16 vCPUs (AMD EPYC), summing to 78 s.", "r²SCAN+SOC single point with band energies, 3 runs (8 atoms, 4×4×4 k-mesh): from 10 s (bands at 4 k-points) to 18 s (bands at 6 k-points) on 4 vCPUs (AMD EPYC), summing to 44 s.", "Gaussian-process model of a hybrid's correction to the bands, 3 runs: 1 to 2 s each on 4 vCPUs (AMD EPYC), summing to 5 s.", "HSE06+SOC single point with band energies, 2 runs (8 atoms, 3×3×3 k-mesh, light settings): 97 s (bands at 20 k-points) and 2.2 min (bands at 26 k-points) on 16 vCPUs (AMD EPYC).", "BoltzTraP2, band interpolation and Boltzmann transport (8 atoms, 10 bands, 282 irreducible k-points): 6 s on 4 vCPUs (AMD EPYC).", "BoltzTraP2, band interpolation and search for valleys (8 atoms, 10 bands, 282 irreducible k-points): 3 s on 4 vCPUs (AMD EPYC).", "Together these used 87 vCPU-minutes."]}}